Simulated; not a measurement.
{"title": "HF splitting its H–F bond, from starts over Mo and N, on bare β-Mo₂N(001)", "sort": "an etchant's dissociation", "process": "chemical etching, by neutral molecules or atoms in a vacuum, with no ions, light or solvent", "equation": "the surface + HF(g) → F (on 1 Mo) + H (on 1 N)", "notation": "A star marks an atom that is bound to the rest of the solid, a dot a dangling bond, and (g) one molecule or atom in the gas.", "surface": "bare β-Mo₂N(001).", "molecules": ["HF, hydrogen fluoride"], "series": [{"series": "A molecule parts over two of the surface's atoms (the proton's relay: none; the surface: bare β-Mo₂N(001); the atoms to which its halves are drawn: Mo and N)", "what_changes": "the etchant", "here": "HF"}, {"series": "A molecule parts over two of the surface's atoms (the etchant: HF; the proton's relay: none; the atoms to which its halves are drawn: a cation and N)", "what_changes": "the surface and its site", "here": "bare β-Mo₂N(001); Mo and N"}], "method": {"slab": "The slab was cut from the bulk crystal, with 4 atomic layers. The lowest 2 are held at the bulk's places. The best arrangements from annealing with the learned potential PET-MAD-S were at most 0.01 eV lower in DFT. For this record DFT relaxed all but the 48 held atoms of the slab's 96 (Mo₆₄N₃₂), in a periodic cell of 12.01 by 12.01 Å at 90° (1.44 nm²) that is 20 Å high.", "dft": "Plane-wave PAW DFT, with a cutoff of 570 eV (around which the plane waves fade out), a 3×3 mesh of k-points centred on Γ, Gaussian smearing of 0.2 eV and a dipole correction. Each gas is one molecule in a box, at the same cutoff. Structures were converged on r²SCAN+rVV10's own forces, to 0.03 eV/Å unless a doubt says otherwise, by our optimiser, in which a learned potential only chooses the next point. Each energy is then a single point with a search for lower electronic states, magnetic ones included. The values in rev-vdW-DF2 and RPBE are such single points on r²SCAN+rVV10's structures, and not those methods' own minima or saddles. RPBE has no dispersion term, so can put a state that dispersion binds, as it does a large adsorbed molecule, far too high.", "search": "Paths were searched with the potential PET-MAD (PET-MAD-S 1.6, learned from r²SCAN without spin), with D3(BJ) added. From 4 choices of reacting atoms it relaxed 102 poses with the bonds half made, tried to climb from 8 of them to saddles, and drove the bonds from 10 other starts, and found 18 paths, repeats included. 4 of the lowest paths were then tried in DFT. The record gives one that runs downhill from the gas if there is one, and otherwise the lowest, preferring those without side reactions. Each saddle has a negative curvature in DFT, and was followed down on both sides. A lower path, or another reaction altogether, may exist. Any barrier between the gas and the path's start wasn't searched for in DFT. Beside those counts, a second search from 27 new starts, with another learned potential, offered DFT one further path.", "zero_point_terms": "They are harmonic, from the vibrations of 10 atoms at and around the reacting bonds, with all the others held.", "warnings": "The optimiser's points go through the program's interface for dynamics, which can warn of a trajectory's energy whenever the search jumps to an unrelated structure. A real change of electronic state at a given structure shows against its single point, and is then listed as a doubt."}, "known_errors": ["This sort of step hasn't been checked against measurements. Where 17 saddles from the same search were set against experiments, mostly for small molecules on silicon and metals, r²SCAN+rVV10's energy from the gas was off by 0.38 eV on average (70% of their mean size), and too low in 16. In a related check of 14 measured bonds of H, O, Cl and I atoms to metals, r²SCAN+rVV10 overbound by a mean 12% (28% in the four with a halogen), where RPBE erred by 5%.", "In a random 44 steps with a whole barrier, a harder search from another seed moved that by a mean 0.04 eV (3%), and lowered no highest saddle by over 0.05 eV, but in two it found only a barrier 0.3 or 0.5 eV (5 or 48%) higher. Of eight with a partial or stray path, it lowered one by 1.05 eV (75% of those barriers' mean). Of 11 with no barrier, it gave a saddle in one. ", "Energies are electronic ones, extrapolated to no smearing, with no zero-point, thermal or entropy terms and no spin–orbit coupling. They hold for this slab and coverage, and the slab's size wasn't varied for this case."], "doubts": ["Some of these results are doubtful; see the notes after them."], "reacting_bonds": {"mechanism_searched": "The molecule's F is drawn towards Mo, but may end elsewhere. Its H is drawn towards N, but may end elsewhere.", "site_and_mechanism": "over two bonded atoms", "bonds_to_break": ["F97–H98"], "pairs_that_the_search_drew_together": ["Mo89–F97", "N84–H98"]}, "outcome": "One saddle was found on the path.", "values": [{"quantity": "barrier", "definition": "The energy of the saddle less that of the path's start.", "eV": {"r²SCAN+rVV10": 0.07, "rev-vdW-DF2": 0.1, "RPBE": 0.13}, "agreement": "The slab's 2 methods with dispersion span 0.03 eV.", "zero_point_term_to_add_eV": {"r²SCAN+rVV10": -0.09}}, {"quantity": "saddle's energy from the gas", "definition": "The energy of the saddle less that of the reactants apart. It's negative where the saddle lies below the gas's level.", "eV": {"r²SCAN+rVV10": -0.46, "rev-vdW-DF2": -0.29, "RPBE": 0.07}, "agreement": "The slab's 2 methods with dispersion agree on the sign, and span 0.17 eV, or 37% of r²SCAN+rVV10's value. RPBE, without dispersion, has the opposite sign to r²SCAN+rVV10.", "zero_point_term_to_add_eV": {"r²SCAN+rVV10": -0.04}}, {"quantity": "reverse barrier", "definition": "The energy of the saddle less that of the path's end.", "eV": {"r²SCAN+rVV10": 0.84, "rev-vdW-DF2": 0.77, "RPBE": 0.83}, "agreement": "The slab's 2 methods with dispersion span 0.07 eV, or 8% of r²SCAN+rVV10's value.", "zero_point_term_to_add_eV": {"r²SCAN+rVV10": -0.15}}, {"quantity": "adsorption energy", "definition": "The energy of the path's start less that of the reactants apart. It's negative where the gas binds, before it reacts. Only places near the reacting sites were searched.", "eV": {"r²SCAN+rVV10": -0.52, "rev-vdW-DF2": -0.39, "RPBE": -0.06}, "agreement": "The slab's 2 methods with dispersion agree on the sign, and span 0.13 eV, or 25% of r²SCAN+rVV10's value. RPBE, without dispersion, has the same sign as r²SCAN+rVV10.", "zero_point_term_to_add_eV": {"r²SCAN+rVV10": 0.05}}, {"quantity": "reaction energy", "definition": "The energy of the path's end less that of the reactants apart. It's negative where the step releases energy. The product is the minimum in which this path ends, and may not be the lowest.", "eV": {"r²SCAN+rVV10": -1.29, "rev-vdW-DF2": -1.06, "RPBE": -0.76}, "agreement": "The slab's 2 methods with dispersion agree on the sign, and span 0.23 eV, or 18% of r²SCAN+rVV10's value. RPBE, without dispersion, has the same sign as r²SCAN+rVV10.", "zero_point_term_to_add_eV": {"r²SCAN+rVV10": 0.11}}], "rate_constants": {"about": "log₁₀ of rates in s⁻¹ over one saddle at one site, by harmonic transition-state theory. Each takes its method's energies, and r²SCAN+rVV10's quantum vibrations of the atoms that the zero-point terms cover, with those under 50 cm⁻¹ raised to that. The spread is that of the methods with dispersion. It isn't the whole error, since tunnelling, other paths, anharmonic motion and the other atoms' entropy are left out. None is given where a barrier is too low for the theory, or from a molecule that the method binds by under 3kT. They haven't been checked against measurements, and aren't rates of growth or etching.", "tables": [{"of": "Backwards from the path's end over the saddle.", "rates": [{"celsius": 25, "log10_per_second": {"r²SCAN+rVV10": 1.0, "rev-vdW-DF2": 2.1, "RPBE": 1.1}, "spread_in_decades": 1.1}, {"celsius": 250, "log10_per_second": {"r²SCAN+rVV10": 6.1, "rev-vdW-DF2": 6.8, "RPBE": 6.2}, "spread_in_decades": 0.7}, {"celsius": 600, "log10_per_second": {"r²SCAN+rVV10": 8.9, "rev-vdW-DF2": 9.3, "RPBE": 9.0}, "spread_in_decades": 0.4}]}]}, "notes": ["Where two minima follow each other on the path, the saddle between them wasn't located. They can differ in conformation or in bonding.", "rev-vdW-DF2's values are less sure, since the program warned of the path's start, the saddle, intermediate 1 and the path's end (density in vacuum).", "In rev-vdW-DF2 the atoms' moments differ much from r²SCAN+rVV10's in the surface before the step, the path's start, the saddle, intermediate 1 and the path's end.", "RPBE's values are less sure, since the program warned of the path's start, the saddle, intermediate 1 and the path's end (density in vacuum).", "In RPBE the atoms' moments differ much from r²SCAN+rVV10's in the surface before the step, the path's start, the saddle, intermediate 1 and the path's end."], "states": {"about": "All of these are r²SCAN+rVV10's, unless a key names another method. An atom's number is its place in the cell, and a bonded neighbour is any atom within about 1.3 times the sum of the covalent radii, which at a saddle can be a mere contact. Energies count from the surface before the step, with any arriving gas far away. An imaginary wavenumber is from DFT's curvature along a direction that the optimiser's model gave, so its size is a lower limit. Stiff vibrations are the harmonic ones above 1300 cm⁻¹, of the atoms around the reacting bonds alone. Atoms' moments are Hirshfeld's. Where a molecule has no bound empty level, its LUMO is a state of its box. A d band's centre is taken from 10 eV below the Fermi level to 5 eV above. The dipole is the whole cell's, and is positive where its positive end is on top.", "in_order": [{"state": "the surface before the step", "is": "a minimum", "bonded_neighbours_Å": {"N84": "Mo96 2.14, Mo89 2.14, Mo80 2.16, Mo75 2.16, Mo51 2.18", "Mo89": "N60 1.99, N85 2.14, N84 2.14"}, "bader_charges_e": {"N84": -1.52, "Mo89": 0.94}, "moments_muB": {"cell": 0.0, "N84": 0.0, "Mo89": 0.01}, "work_function_eV": 3.78, "d_band_centres_from_the_fermi_level_eV": {"Mo89": -0.63}, "cell's_moment_by_method_muB": {"r²SCAN+rVV10": 0.0, "rev-vdW-DF2": 0.0, "RPBE": 0.0}, "dipole_e_Å": 0.29}, {"state": "the arriving gas", "is": "a molecule of HF", "lengths_Å": {"F97–H98": 0.92}, "stiff_vibrations_per_cm": [4095], "bonded_neighbours_Å": {"F97": "H98 0.92", "H98": "F97 0.92"}, "bader_charges_e": {"F97": -0.72, "H98": 0.72}, "homo_lumo_gap_eV": {"r²SCAN+rVV10": 9.73}}, {"state": "the path's start", "is": "a minimum", "energy_eV": -0.52, "lengths_Å": {"F97–H98": 0.96, "Mo89–F97": 2.37, "N84–H98": 1.86}, "stiff_vibrations_per_cm": [3288], "bonded_neighbours_Å": {"N84": "Mo96 2.17, Mo80 2.17, Mo75 2.17, Mo51 2.19, Mo89 2.20", "Mo89": "N60 2.03, N85 2.12, N84 2.20, F97 2.37", "F97": "H98 0.96, Mo89 2.37", "H98": "F97 0.96"}, "bader_charges_e": {"N84": -1.57, "Mo89": 1.03, "F97": -0.77, "H98": 0.72, "sum over the atoms from the gas": -0.05}, "moments_muB": {"cell": 0.06, "N84": 0.0, "Mo89": 0.0, "F97": 0.0, "H98": 0.0}, "work_function_eV": 3.8, "dipole_e_Å": 0.28}, {"state": "the saddle", "is": "a saddle", "energy_eV": -0.46, "lengths_Å": {"F97–H98": 1.12, "Mo89–F97": 2.21, "N84–H98": 1.36}, "imaginary_wavenumber_per_cm": 729, "stiff_vibrations_per_cm": [1514], "bonded_neighbours_Å": {"N84": "Mo96 2.16, Mo75 2.19, Mo80 2.19, Mo51 2.23, Mo89 2.31", "Mo89": "N60 2.03, N85 2.08, N84 2.31, F97 2.21", "F97": "H98 1.12, Mo89 2.21", "H98": "F97 1.12"}, "bader_charges_e": {"N84": -1.58, "Mo89": 1.07, "F97": -0.75, "H98": 0.62, "sum over the atoms from the gas": -0.13}, "moments_muB": {"cell": 0.15, "N84": 0.0, "Mo89": 0.0, "F97": 0.0, "H98": 0.0}, "work_function_eV": 3.92, "dipole_e_Å": 0.18}, {"state": "intermediate 1", "is": "a minimum", "energy_eV": -0.93, "lengths_Å": {"F97–H98": 1.93, "Mo89–F97": 1.95, "N84–H98": 1.03}, "stiff_vibrations_per_cm": [3233], "bonded_neighbours_Å": {"N84": "H98 1.03, Mo96 2.15, Mo75 2.23, Mo80 2.23, Mo51 2.36, Mo89 2.40", "Mo89": "F97 1.95, N85 2.05, N60 2.09, N84 2.40", "F97": "Mo89 1.95", "H98": "N84 1.03"}, "bader_charges_e": {"N84": -1.52, "Mo89": 1.2, "F97": -0.72, "H98": 0.44, "sum over the atoms from the gas": -0.28}, "moments_muB": {"cell": 0.12, "N84": 0.0, "Mo89": 0.01, "F97": 0.0, "H98": 0.0}, "work_function_eV": 3.97, "dipole_e_Å": 0.14}, {"state": "the path's end", "is": "a minimum", "energy_eV": -1.29, "lengths_Å": {"F97–H98": 2.31, "Mo89–F97": 1.93, "N84–H98": 1.03}, "stiff_vibrations_per_cm": [3318], "bonded_neighbours_Å": {"N84": "H98 1.03, Mo96 2.13, Mo89 2.18, Mo75 2.28, Mo80 2.28", "Mo89": "F97 1.93, N60 2.13, N84 2.18, N85 2.29", "F97": "Mo89 1.93", "H98": "N84 1.03"}, "bader_charges_e": {"N84": -1.39, "Mo89": 1.18, "F97": -0.7, "H98": 0.38, "sum over the atoms from the gas": -0.33}, "moments_muB": {"cell": 0.12, "N84": 0.0, "Mo89": 0.02, "F97": 0.0, "H98": 0.0}, "work_function_eV": 3.97, "dipole_e_Å": 0.15, "other_bonds_since_the_reactants": "Mo51–N84 parted"}]}, "structures": {"about": "Positions in Å of the reacting groups and the atoms that hold them, with the vacuum along +z. The minima and saddles are r²SCAN+rVV10's. The slab is periodic in its plane, so two bonded atoms may be printed a cell apart.", "the path's start": "Mo51 3.00 9.01 10.19; N60 4.50 10.50 10.06; Mo75 4.50 7.49 11.95; Mo80 1.49 10.50 11.95; N84 3.00 9.01 12.38; N85 6.03 12.04 12.36; Mo89 4.54 10.55 12.08; Mo96 1.48 7.49 12.07; F97 4.21 10.21 14.40; H98 3.58 9.58 14.05", "the saddle": "Mo51 2.98 8.99 10.21; N60 4.49 10.49 10.07; Mo75 4.49 7.48 11.95; Mo80 1.48 10.50 11.95; N84 3.00 9.01 12.45; N85 6.07 12.08 12.38; Mo89 4.61 10.62 12.10; Mo96 1.50 7.50 12.07; F97 4.16 10.18 14.21; H98 3.50 9.50 13.61", "the path's end": "Mo51 3.01 9.02 10.13; N60 4.50 10.51 10.11; Mo75 4.41 7.58 11.93; Mo80 1.58 10.42 11.93; N84 2.94 8.94 13.01; N85 5.99 12.00 12.13; Mo89 4.37 10.38 12.23; Mo96 1.58 7.59 12.09; F97 4.60 10.62 14.13; H98 2.98 8.98 14.04"}, "notes_on_the_results": {"doubts": ["In r²SCAN+rVV10 this slab is slightly lower with weak magnetic moments, which may be an artefact of the functional.", "The program warned of the electronic state or energy of the path's start (density in vacuum).", "The program warned of the electronic state or energy of the saddle (density in vacuum).", "The program warned of the electronic state or energy of intermediate 1 (density in vacuum).", "The program warned of the electronic state or energy of the path's end (density in vacuum)."]}, "run_times": ["search for the step's paths with the learned potential PET-MAD and D3(BJ) (98 atoms): 401 s on 16 vCPUs (AMD EPYC).", "starts for a second search with the learned potential PET-MAD and D3(BJ) (98 atoms): 171 s on 8 vCPUs (AMD EPYC).", "searches for saddles and their ends with a learned potential, and not DFT (98 atoms): 9 s on one shared H100.", "single points on a second search's paths with the learned potential PET-MAD and D3(BJ) (98 atoms): 82 s on 4 vCPUs (AMD EPYC).", "r²SCAN+rVV10 relaxation, with the learned potential PET-MAD choosing the steps (96 atoms): 303 s on 16 vCPUs (AMD EPYC).", "r²SCAN+rVV10 single point, with a search for lower electronic states (96 atoms): 7,326 s on 16 vCPUs (Intel Xeon).", "r²SCAN+rVV10 relaxation of a molecule in the DFT code, with the learned potential PET-MAD choosing the steps (2 atoms): 11 s on 8 vCPUs (AMD EPYC).", "r²SCAN+rVV10 single point of a molecule in the DFT code, with a search for lower electronic states (2 atoms): 17 s on 8 vCPUs (AMD EPYC).", "r²SCAN+rVV10 search for saddles and their ends in the DFT code, with the learned potential PET-MAD choosing the steps (98 atoms): 19,098 s on 32 vCPUs (Intel Xeon).", "r²SCAN+rVV10 single point, with a search for lower electronic states, 7 runs (98 atoms): 1,321 to 2,742 s each on 32 vCPUs (AMD EPYC, AMD EPYC 9755).", "r²SCAN+rVV10 relaxation, with the learned potential PET-MAD choosing the steps, 3 runs (98 atoms): 1,165 to 3,773 s each on 32 vCPUs (AMD EPYC, Intel Xeon).", "rev-vdW-DF2 single point of a molecule in the DFT code, with a search for lower electronic states (2 atoms): 9 s on 8 vCPUs (AMD EPYC).", "RPBE single point of a molecule in the DFT code, with a search for lower electronic states (2 atoms): 6 s on 8 vCPUs (AMD EPYC).", "rev-vdW-DF2 single point, with a search for lower electronic states (96 atoms): 401 s on 32 vCPUs (Intel Xeon).", "RPBE single point, with a search for lower electronic states (96 atoms): 854 s on 32 vCPUs (Intel Xeon).", "rev-vdW-DF2 single points on 4 structures in the DFT code, with a search for lower electronic states (98 atoms): 2,023 s on 32 vCPUs (Intel Xeon).", "RPBE single points on 4 structures in the DFT code, with a search for lower electronic states (98 atoms): 1,954 s on 32 vCPUs (Intel Xeon).", "r²SCAN+rVV10 force constants by finite differences in the DFT code, 4 runs (98 atoms): 2,972 to 11,297 s each on 32 vCPUs (AMD EPYC, Intel Xeon).", "r²SCAN+rVV10 force constants by finite differences in the DFT code (2 atoms): 25 s on 8 vCPUs (AMD EPYC).", "r²SCAN+rVV10 force constants by finite differences in the DFT code (96 atoms): 4,108 s on 16 vCPUs (Intel Xeon)."]}